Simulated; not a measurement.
{"series": "Loss of X from InEtX2 as a radical, in the gas", "what_changes": "the ligand X", "about": "These values are gathered from the members' own records, and the series may have further members that aren't given here. A pair of members is compared in the methods that have both. The methods disagree on it if two put it in opposite orders, each by more than any stated margin, and it's otherwise too close to tell if one is within that margin. Signs are counted likewise. A percentage is null where the mean size is within the margin. Agreement between methods doesn't show that they're right.", "quantities": [{"quantity": "the reaction's enthalpy at 298 K, in kJ/mol", "methods_and_checks": ["Single points, in Gaussian bases, on PBE0-D3(BJ) structures, with shared vibrational and spin–orbit terms. CCSD(T) is in a triple-zeta basis, with MP2's correction to quadruple zeta. A member may never have been made. The check that follows covers only the members that are marked as within it. On 36 measured main-group bond enthalpies (nearly all to H, halogens or alkyls, and none of them to Ga or In), ωB97M-V is off by a mean of 10 kJ/mol (3.1%), and passes the marks that were set beforehand."], "members": [{"member": "InH2Et (X = H)", "ωB97M-V": 300.7, "PBE0-D3(BJ)": 284.2, "r²SCAN-D4": 285.0, "ωB97M(2)": 298.3, "CCSD(T)": 297.7}, {"member": "InMe2Et (X = Me)", "ωB97M-V": 268.3, "PBE0-D3(BJ)": 254.5, "r²SCAN-D4": 236.4, "ωB97M(2)": 268.7, "CCSD(T)": 263.6}, {"member": "InEtCl2 (X = Cl)", "ωB97M-V": 384.6, "PBE0-D3(BJ)": 373.8, "r²SCAN-D4": 372.6, "ωB97M(2)": 382.3, "CCSD(T)": 373.9}], "agreement": {"margin": 4.0, "all methods": {"on_each_member's_sign": {"agree": 3, "disagree": 0}, "on_each_pair's_order": {"agree": 3, "disagree": 0}}, "PBE0-D3(BJ) against ωB97M-V": {"on_each_member's_sign": {"agree": 3, "disagree": 0}, "on_each_pair's_order": {"agree": 3, "disagree": 0}, "mean_difference": -13.7, "mean_absolute_difference_as_percent_of_the_mean_size": 4.3, "mean_absolute_difference_in_changes_between_members_as_percent_of_their_mean_size": 4.9}, "r²SCAN-D4 against ωB97M-V": {"on_each_member's_sign": {"agree": 3, "disagree": 0}, "on_each_pair's_order": {"agree": 3, "disagree": 0}, "mean_difference": -19.9, "mean_absolute_difference_as_percent_of_the_mean_size": 6.2, "mean_absolute_difference_in_changes_between_members_as_percent_of_their_mean_size": 17.1}, "ωB97M(2) against ωB97M-V": {"on_each_member's_sign": {"agree": 3, "disagree": 0}, "on_each_pair's_order": {"agree": 3, "disagree": 0}, "mean_difference": -1.43, "mean_absolute_difference_as_percent_of_the_mean_size": 0.5, "mean_absolute_difference_in_changes_between_members_as_percent_of_their_mean_size": 2.4}, "CCSD(T) against ωB97M-V": {"on_each_member's_sign": {"agree": 3, "disagree": 0}, "on_each_pair's_order": {"agree": 3, "disagree": 0}, "mean_difference": -6.13, "mean_absolute_difference_as_percent_of_the_mean_size": 1.9, "mean_absolute_difference_in_changes_between_members_as_percent_of_their_mean_size": 6.6}}}, {"quantity": "the length of the bond that breaks, in Å", "methods_and_checks": ["Relaxed in PBE0-D3(BJ), in the DFT code. On 33 measured gas-phase bond lengths, PBE0-D3(BJ) is off by a mean of 0.009 Å (0.5%), and passes the marks that were set beforehand."], "members": [{"member": "InH2Et (X = H)", "PBE0-D3(BJ)": 1.735}, {"member": "InMe2Et (X = Me)", "PBE0-D3(BJ)": 2.167}, {"member": "InEtCl2 (X = Cl)", "PBE0-D3(BJ)": 2.332}]}]}